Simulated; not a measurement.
{"formula": "Y3Ga4Si2", "space_group": "C2/m", "property": "relaxed structure and formation energy", "method": {"name": "r²SCAN", "program": "dft", "known_error": "On alloys and other crystals with few anions or none in our tests, it missed measured formation enthalpies by 0.05 eV per atom and volumes by 1.5% on average. Its competing phases and elements may have used any of our builds. Put on one zero, their energies agreed within 0.13 meV per atom in nine of ten, but about one magnetic run in fifty ended in another state."}, "notes": ["The hull is built from a list of measured and predicted phases of these elements, in the same method. Most of those were relaxed by a learned potential and then loosely by DFT, which in a few left the potential's cell as it was.", "In our tests the cohesive energies of 22 transition metals missed by 0.4 eV per atom on average, and a compound carries its elements' errors in proportion.", "The states at the Fermi level are averaged over about 0.1 eV.", "A label such as Y1 counts that element's sites, in the structure's order.", "The formation energy is relative to hcp Y (ferromagnetic in r²SCAN, unlike the real metal; the moments lower that metal by about 40 meV per Y atom), α-Ga and diamond Si.", "Our list of phases has no other structure of this formula, so none was compared."], "structure": {"cell": {"a": 10.848, "b": 4.113, "c": 8.203, "beta": 100.95}, "sites": [["Y", "2a", 0, 0, 0], ["Y", "4i", 0.3326, 0, 0.3353], ["Ga", "4i", 0.0549, 0, 0.3869], ["Ga", "4i", 0.2746, 0, 0.9411], ["Si", "4i", 0.3897, 0, 0.7238]], "relaxed_in": "r²SCAN", "before_relaxation": {"source": "a calculated one from the Alexandria database", "space_group": "C2/m", "cell": {"a": 10.864, "b": 4.146, "c": 8.245, "beta": 101.84}, "sites": [["Y", "2a", 0, 0, 0], ["Y", "4i", 0.3322, 0, 0.3364], ["Ga", "4i", 0.0573, 0, 0.3892], ["Ga", "4i", 0.2706, 0, 0.9366], ["Si", "4i", 0.393, 0, 0.7273]]}}, "values": {"formation_energy_eV_per_atom": -0.749, "energy_above_hull_meV_per_atom": 2, "cohesive_energy_eV_per_atom": 4.42, "band_gap_eV": 0.0, "states_at_fermi_level_per_eV_per_atom": 0.24, "unenhanced_sommerfeld_coefficient_mJ_per_K2_per_mol_of_atoms": 0.57, "density_g_per_cm3": 5.56, "volume_Å3_per_atom": 19.96, "magnetic_order": "none", "dimensions_of_bonding": 3, "is_polar": false, "nearest_neighbours_Å": {"Ga–Si": 2.36, "Y–Ga": 3.11}, "neighbours": {"Y1": "8 Ga (2 at 3.11, 2 at 3.12 and 4 at 3.16 Å) and 4 Si at 3.12 Å", "Y2": "8 Ga (3 at 3.12, 4 at 3.14 and 1 at 3.17 Å) and 4 Si (1 at 3.13 and 3 at 3.14 Å)", "Ga1": "2 Si at 2.37 Å, 1 Ga at 2.39 Å and 6 Y (2 at 3.12 and 4 at 3.14 Å)", "Ga2": "1 Si at 2.36 Å, 2 Ga at 2.38 Å and 6 Y at 3.11 to 3.17 Å", "Si": "3 Ga (1 at 2.36 and 2 at 2.37 Å) and 6 Y (2 at 3.12, 1 at 3.13 and 3 at 3.14 Å)"}, "lowest_mixture_of_other_formulas": [{"formula": "Y2Ga3Si", "space_group": "Pmm2", "share_of_atoms": 0.667, "formation_energy_eV_per_atom": -0.76, "structure_is_from": "Alexandria"}, {"formula": "YGaSi", "space_group": "Imma", "share_of_atoms": 0.333, "formation_energy_eV_per_atom": -0.733, "structure_is_from": "Alexandria"}], "energy_above_that_mixture_meV_per_atom": 2}, "notes_on_the_results": {"notes": ["DFT reaches this structure both by itself and after a learned potential has taken the relaxation's first steps. No distortion of lower symmetry was looked for, except any that an order of spins or orbitals brings, so the crystal may be unstable against one.", "The relaxed crystal is itself among the listed phases, one from Alexandria.", "No lower state came from starting with parallel spins."]}, "run_times": {"relaxation_and_ground_state": ["The learned potential PET-MAD, first guess at the structure, which DFT may not use (9 atoms): 14 s on 4 vCPUs (AMD EPYC).", "r²SCAN single point, 3 runs (9 atoms): from 7 s (200 k-points, light settings) to 13 s (48 k-points, spin-polarised) on 4 vCPUs (AMD EPYC), summing to 32 s.", "r²SCAN single point, 3 runs (9 atoms): from 7 s (200 k-points, spin-polarised, light settings) to 10 s (576 k-points) on 16 vCPUs (AMD EPYC), summing to 25 s.", "r²SCAN relaxation, 4 runs (9 atoms): from 11 s (108 k-points, 6 steps) to 16 s (576 k-points, 4 steps) on 16 vCPUs (AMD EPYC), summing to 51 s.", "r²SCAN single point with band energies (9 atoms, 240 k-points, bands at 353 k-points): 16 s on 16 vCPUs (AMD EPYC).", "Together these used 28 vCPU-minutes."]}}